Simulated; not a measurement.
{"material": "rutile TiO₂ with 1 Dy for Ti and 1 Ta for Ti in 16 formula units, in the lowest arrangement found, stress-free", "wanted": "its energy against competing phases", "series": ["rutile TiO₂ with 1 M for Ti and 1 Ta for Ti in 16 formula units, in the lowest arrangement found, stress-free: M changes", "rutile TiO₂ with n times 1 Dy for Ti and 1 Ta for Ti, in the lowest arrangement found, stress-free: the share changes", "rutile TiO₂ with 1 Dy for Ti in 16 formula units, made neutral, in the lowest arrangement found, stress-free: what makes it neutral changes", "rutile TiO₂ with 1 Dy for Ti and 1 M for Ti in 16 formula units, in the lowest arrangement found, stress-free: M changes"], "method": "Plane-wave PAW DFT in VASP 6.6.1 (a patched build, r10), at 0 K and without spin, in a neutral periodic cell, Ti₁₄DyTaO₃₂. It has a cutoff of 600 eV, mostly the GW potentials, a correction for Pulay stress, and 8 k-points, moved a quarter of a step off Γ. The 4f shell of Dy is held in the core. The learned potential PET-MAD relaxed all 6 distinct arrangements of the added and missing atoms. It then searched for distortions from 190 shaken starts, and PBEsol relaxed its lowest 6 minima and went on from the lowest. The arrangements had two searches, of which the second and longer favoured symmetric ones, and replaced the first only if PBEsol put it 3 meV per formula unit lower. Each functional relaxed the atoms and the lattice itself, and went on downhill wherever a vibration at Γ was unstable, alone or with a strain, whose stiffness was taken from the learned potential. So only distortions with this cell's period were tried. Each other phase has its own search and relaxations, in a cell and on a k-mesh of its own. The α-PbO₂-type cell had no test of its vibrations in DFT. HSE06's energies are for the r²SCAN+rVV10 structures, as PBEsol's on a fine k-mesh plus the hybrid's change from it on a coarse one.", "definitions": "A formula unit is that of the undoped host, TiO₂, with its share of any added or missing atoms. Energies have no zero-point or thermal part, and no surfaces. A cell's framework is the bonds of the cations on Ti's sites, up to 1.3 times each one's mean length. The cell counts as its phase while it keeps most of the ideal framework's bonds, gains few others, and keeps roughly its shape, so it may be tilted, distorted, or rebuilt around a dopant. Coordinations are Hoppe's effective ones.", "known_errors": ["Against measurements, where the first method is judged by marks that were set beforehand.", "The enthalpy from undoped rutile to anatase, brookite and α-PbO₂-type TiO₂, in r²SCAN+rVV10, PBEsol, the LDA and HSE06: 3 changes are off by 169%, 287%, 240% and 305% of their mean size (mark 50%); the sign is right in 0, 0, 0 and 0 of 3 (mark 100%). That misses.", "Every method here puts undoped anatase, brookite and α-PbO₂-type TiO₂ below rutile, though all three are measured to lie above it.", "In four cases, finer k-meshes moved these energies by up to 1.5 meV per formula unit (6% of that difference), and HSE06's by up to 4 meV (1% of that one).", "A doped cell is one arrangement, and not an average over them. So the arrangement, and the cell's shape, can decide the sign of a change, and of a trend with the share.", "The learned potential slightly favours polar forms. Of the first 135 cells that were searched again from another seed, two ended lower, by 1 and 4 meV per formula unit. "], "the anatase phase's energy over the rutile one's, in meV per formula unit": {"r²SCAN+rVV10": 8.8, "PBEsol": -52.2, "LDA": -22.1, "HSE06": -85.6, "methods_agree_on_the_sign": "no"}, "the α-PbO₂-type phase's energy over the rutile one's, in meV per formula unit": {"r²SCAN+rVV10": -53.7, "PBEsol": -45.6, "LDA": -54.2, "HSE06": -35.0, "methods_agree_on_the_sign": "yes"}, "changes": {"from": "rutile TiO₂, stress-free", "the anatase phase's energy over the rutile one's, in meV per formula unit": {"r²SCAN+rVV10": 13.1, "PBEsol": 10.6, "LDA": 12.5, "HSE06": 5.7, "methods_agree_on_the_sign": "yes"}, "the α-PbO₂-type phase's energy over the rutile one's, in meV per formula unit": {"r²SCAN+rVV10": -27.1, "PBEsol": -23.2, "LDA": -25.7, "HSE06": -28.8, "methods_agree_on_the_sign": "yes"}}, "each_phase_in_r²SCAN+rVV10": {"rutile": {"space_group": "Cm", "a_b_c_A": [4.621, 4.621, 2.997], "volume_per_formula_unit_A3": 32.0, "mean_bond_A_and_coordination": {"Ti": [1.956, 5.9], "Dy": [2.188, 6.0], "Ta": [1.979, 6.0]}, "framework's_bonds": {"ideal": 96, "lost": 0, "new": 0}, "largest_shift_from_an_ideal_site_A": 0.34, "HSE06_gap_eV": 3.38}, "anatase": {"space_group": "P1", "a_b_c_A": [3.806, 3.808, 9.718], "volume_per_formula_unit_A3": 35.21, "mean_bond_A_and_coordination": {"Ti": [1.946, 5.8], "Dy": [2.164, 5.8], "Ta": [1.975, 5.9]}, "framework's_bonds": {"ideal": 96, "lost": 0, "new": 0}, "largest_shift_from_an_ideal_site_A": 0.26, "HSE06_gap_eV": 3.69}, "α-PbO₂-type": {"space_group": "P1", "a_b_c_A": [4.6, 5.525, 4.933], "volume_per_formula_unit_A3": 31.34, "mean_bond_A_and_coordination": {"Ti": [1.939, 5.4], "Ta": [1.98, 5.7], "Dy": [2.201, 5.8]}, "framework's_bonds": {"ideal": 96, "lost": 0, "new": 0}, "largest_shift_from_an_ideal_site_A": 0.36, "HSE06_gap_eV": 4.35}}, "run_times": ["a search with the learned potential PET-MAD, 3 runs (48 atoms): 203 to 227 s each on 16 vCPUs (AMD EPYC, Intel Xeon).", "a search with the learned potential PET-MAD, 3 runs (48 atoms): 228 to 547 s each on 32 vCPUs (AMD EPYC, Intel Xeon).", "PBEsol relaxation in VASP, 25 runs (48 atoms): 157 to 1,364 s each on 32 vCPUs (AMD EPYC, Intel Xeon).", "PBEsol forces on displaced atoms in VASP, 25 runs (48 atoms): 1,183 to 6,566 s each on 32 vCPUs (AMD EPYC, Intel Xeon).", "r²SCAN+rVV10 relaxation in VASP, 5 runs (48 atoms): 493 to 1,931 s each on 32 vCPUs (AMD EPYC).", "PBEsol permittivity and Born charges by perturbation theory in VASP, 3 runs (48 atoms): 1,736 to 4,660 s each on 32 vCPUs (AMD EPYC, Intel Xeon).", "r²SCAN+rVV10 forces on displaced atoms in VASP, 17 runs (48 atoms): 645 to 1,911 s each on 32 vCPUs (AMD EPYC, Intel Xeon).", "r²SCAN+rVV10 relaxation under constant forces in VASP, 8 runs (48 atoms): 1,733 to 2,889 s each on 32 vCPUs (AMD EPYC, Intel Xeon).", "r²SCAN+rVV10 levels on a fine mesh in VASP (48 atoms): 1,667 s on 32 vCPUs (AMD EPYC).", "PBEsol relaxation under constant forces in VASP, 5 runs (48 atoms): 240 to 1,295 s each on 32 vCPUs (AMD EPYC, Intel Xeon).", "PBEsol levels on a fine mesh in VASP, 4 runs (48 atoms): 857 to 1,198 s each on 32 vCPUs (AMD EPYC).", "LDA relaxation in VASP, 5 runs (48 atoms): 215 to 1,233 s each on 32 vCPUs (AMD EPYC).", "LDA forces on displaced atoms in VASP, 10 runs (48 atoms): 391 to 2,411 s each on 32 vCPUs (AMD EPYC, Intel Xeon).", "LDA permittivity and Born charges by perturbation theory in VASP (48 atoms): 2,783 s on 32 vCPUs (AMD EPYC).", "LDA relaxation under constant forces in VASP, 3 runs (48 atoms): 768 to 1,223 s each on 32 vCPUs (AMD EPYC, Intel Xeon).", "LDA levels on a fine mesh in VASP (48 atoms): 1,036 s on 32 vCPUs (AMD EPYC).", "HSE06 single point in VASP, 3 runs (48 atoms): 4,374 to 7,218 s each on 32 vCPUs (AMD EPYC, Intel Xeon).", "dielectric-dependent hybrid single point in VASP (48 atoms): 3,142 s on 32 vCPUs (AMD EPYC)."]}